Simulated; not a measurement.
{"formula": "SrCrCuAs2", "space_group": "I-4m2", "property": "band gap", "method": {"name": "HSE06, without phonons or spin–orbit coupling", "program": "dft", "known_error": "In our tests HSE06 and r²SCAN disagreed on which magnets are half-metals, as on Co₂MnSi and Co₂FeSi, and we have no test of one spin's gap against measurement."}, "notes": ["The run keeps the crystal's symmetry, so it could miss a gap that needs orbitals or charges to order.", "HSE06 exaggerates a metal's splitting of the spins, and can make a half-metal of one that really has no such gap, or no moments.", "The remaining notes are on the crystal's structure and ground state.", "r²SCAN puts the magnetic metals Cr, Fe and Co too low in energy beside many of their compounds, so one that has been made can seem unstable, most of all where that element is among its competing phases.", "r²SCAN can give a metal moments that are too large, or that the real one lacks, and can choose the wrong order."], "values": {"band_gap_eV": 0.0, "gap_of_one_spin_eV": 1.32}, "structure": {"cell": {"a": 4.066, "c": 12.41}, "sites": [["Sr", "2a", 0, 0, 0], ["Cr", "2c", 0, 0.5, 0.25], ["Cu", "2d", 0, 0.5, 0.75], ["As", "4e", 0, 0, 0.3624]], "relaxed_in": "r²SCAN", "starting_structure": "a guess, made by putting other elements into a known structure and scaling its cell"}, "ground_state": {"method": "r²SCAN", "program": "dft", "energy_above_hull_meV_per_atom": 55, "band_gap_eV": 0.0, "magnetic_order": "ferromagnetic"}, "notes_on_the_results": {"notes": ["It is a half-metal in HSE06: the minority spin has a gap of 1.32 eV, with the Fermi level about 0.3 eV above the gap's lower edge.", "In r²SCAN it is a half-metal too."]}, "run_times": {"this_property": ["HSE06 single point with band energies (5 atoms, 147 k-points, bands at 9 k-points, spin-polarised): 35 s on 16 vCPUs (AMD EPYC).", "HSE06 single point (5 atoms, 147 k-points, spin-polarised): 18 s on 16 vCPUs (AMD EPYC).", "Together these used 14 vCPU-minutes."]}}